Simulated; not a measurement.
{"formula": "RbSnSb", "space_group": "R3m", "property": "Mössbauer parameters", "of": {"nucleus": "121Sb"}, "method": {"name": "r²SCAN+rVV10", "program": "dft", "known_error": "In our tests its isomer shifts missed 16 measured ones by 0.5 mm/s on average, and its quadrupole couplings missed 83 measured ones of various elements, three of them Sb's, by 10% in the median."}, "notes": ["The parameters are for atoms at rest. Velocities are for the γ ray of 37.13 keV. The coupling is eQVzz, for the ground level's tabulated quadrupole moment Q of −543 mb (Stone, IAEA, INDC(NDS)-0833, 2021).", "The isomer shift is against InSb, from the density at the nucleus by a straight line that is fitted to the measured shifts of 16 sites. In our tests that line put InSb itself at +0.47 mm/s, and not at zero. How well it ranks similar crystals hasn't been tested.", "Spin–orbit coupling is left out, which can move the gradients at and beside Sn and Sb. In our tests it moved some heavy elements' by next to nothing, and Bi's in Bi₂Se₃ by over half.", "The remaining notes are on the crystal's structure and ground state.", "Without spin–orbit coupling, a narrow gap in r²SCAN+rVV10 of a compound of Sb, Te, Hg or Tl can be too wide as well as too narrow.", "With spin–orbit coupling a gap in r²SCAN+rVV10 is usually too narrow, so it needn't be nearer the real one than the gap without."], "values": {"sites": {"Sb": {"isomer_shift_mm_per_s": -0.27, "quadrupole_coupling_mm_per_s": 5.88, "Vzz_1e21_V_per_m2": -13.4, "asymmetry": 0, "Vzz_axis": "along c"}}}, "structure": {"cell": {"a": 4.394, "c": 20.647}, "sites": [["Rb", "3a", 0, 0, 0], ["Sn", "3a", 0, 0, 0.1996], ["Sb", "3a", 0, 0, 0.7974]], "relaxed_in": "r²SCAN+rVV10", "starting_structure": "a calculated one from the Alexandria database"}, "ground_state": {"method": "r²SCAN+rVV10", "program": "dft", "energy_above_hull_meV_per_atom": 0, "magnetic_order": "none"}, "notes_on_the_results": {"notes": ["By Löwdin's projections, Sb's valence shell holds 1.66 s and 3.65 p electrons, of which the p orbital along the axis of Vzz holds 1.39 electrons, and the two across it 1.13 each on average. These counts move charge from anions to cations, so they compare only between sites with like neighbours, and to about 0.03 electron. In our tests such counts followed large changes of a gradient, but not always those of about 10%. In a few test crystals an s electron was worth about −19 mm/s of shift, and a p electron +1."]}, "run_times": {"this_property": ["r²SCAN+rVV10 single point with electric field gradients (3 atoms, 392 k-points): 15 s on 4 vCPUs (Intel Xeon).", "r²SCAN+rVV10 single point (3 atoms, 392 k-points): 15 s on 4 vCPUs (Intel Xeon).", "Together these used 2.0 vCPU-minutes."]}}